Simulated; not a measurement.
{"formula": "Sr3TiMo2O9", "space_group": "C2", "property": "magnetic ordering temperature, exchange couplings and magnons", "method": {"name": "r²SCAN linear response, with a classical Monte Carlo", "program": "The DFT code and UppASD 6.0.2", "known_error": "On insulators it came within a fifth of the measured ordering temperature for 10 of 16 in our first test, but within a quarter for only 3 of 11 in a second, where it gave 0.5 to 5 times the measured one."}, "notes": ["The spins are turned slightly, with all the electrons free to relax, and the energy is mapped on E = −Σ J e·e over pairs of unit vectors, so a positive J favours parallel spins.", "The response is on a k-mesh of 72 points, with 312 empty bands and a smearing of 0.05 eV.", "Moments on 4d and 5d elements, here Mo, often shrink when they're turned far, which this model leaves out. Of the insulators on which we first tested this response against measurement, only one had such spins.", "The response leaves out the U with which the crystal was relaxed.", "The Curie–Weiss temperature is much rougher than an ordering temperature, and can have the wrong sign where couplings compete.", "A coupling's neighbours are the number of such pairs that an atom of its first site has, on average.", "With the same couplings, quantum spins S would have mean-field and Curie–Weiss temperatures (S + 1)/S times as large as these classical ones.", "The remaining notes are on the crystal's structure and ground state.", "The gap in r²SCAN+U may be too narrow, but a U on Mo or W can also open a gap in a crystal that is really a metal.", "r²SCAN+U can choose the wrong magnetic order, or give one to a crystal that really has none.", "With a U, an order of the d orbitals can distort a crystal far more than it really does."], "caution": "Some of these results are doubtful; see the notes after them.", "values": {"neel_temperature_K": 369, "mean_field_temperature_K": 572, "curie_weiss_temperature_K": -458, "model_keeps_the_order": true, "magnon_bandwidth_meV": 254, "fastest_magnon_speed_km_per_s": 100, "slowest_magnon_speed_km_per_s": 48, "mean_spins_with_what_they_induce_μB": {"Mo": 1.49}, "chief_couplings": [{"pair": "Mo–Mo", "distance_Å": 3.94, "neighbours": 1, "spins": "parallel", "J_meV": 26.5}, {"pair": "Mo–Mo", "distance_Å": 4.02, "neighbours": 2, "spins": "opposed", "J_meV": -37.6}, {"pair": "Mo–Mo", "distance_Å": 5.61, "neighbours": 2, "spins": "opposed", "J_meV": -19.4}, {"pair": "Mo–Mo", "distance_Å": 5.61, "neighbours": 4, "spins": "half opposed", "J_meV": 0.5}, {"pair": "Mo–Mo", "distance_Å": 5.63, "neighbours": 1, "spins": "opposed", "J_meV": -11.1}, {"pair": "Mo–Mo", "distance_Å": 5.66, "neighbours": 2, "spins": "parallel", "J_meV": -3.8}, {"pair": "Mo–Mo", "distance_Å": 6.9, "neighbours": 1, "spins": "parallel", "J_meV": -2.1}, {"pair": "Mo–Mo", "distance_Å": 6.9, "neighbours": 2, "spins": "parallel", "J_meV": -1.1}, {"pair": "Mo–Mo", "distance_Å": 6.9, "neighbours": 2, "spins": "opposed", "J_meV": 0.5}, {"pair": "Mo–Mo", "distance_Å": 8.82, "neighbours": 2, "spins": "opposed", "J_meV": -3.5}]}, "structure": {"cell": {"a": 9.69, "b": 5.657, "c": 6.905, "beta": 90.84}, "sites": [["Sr", "2a", 0, 0, 0], ["Sr", "4c", 0.1676, 0.4997, 0.6628], ["Ti", "2b", 0, 0.0013, 0.5], ["Mo", "4c", 0.1659, 0.4995, 0.1687], ["O", "2a", 0, 0.5075, 0], ["O", "4c", 0.0793, 0.2364, 0.336], ["O", "4c", 0.0807, 0.746, 0.3377], ["O", "4c", 0.1675, 0.9919, 0.6615], ["O", "4c", 0.2479, 0.2588, 0.9975]], "relaxed_in": "r²SCAN+U (U = 1.4 eV on Ti and 2.7 eV on Mo)", "starting_structure": "a guess, made by putting other elements into another crystal's structure, and relaxing or resizing it with learned potentials"}, "ground_state": {"method": "r²SCAN+U", "program": "dft", "energy_above_hull_meV_per_atom": 9, "magnetic_order": "antiferromagnetic"}, "notes_on_the_results": {"notes": ["In this calculation it has a gap of only 0.10 eV. That is judged on a k-mesh, between whose points so narrow a gap may close.", "All of one atom's couplings add up to: Mo +148 meV. In such a sum each counts as positive where it favours this order. The model fades them out between 7 and 14 Å, and each sum is of the faded ones, though the chief couplings are given whole. In the model, parallel spins lie 133 meV per spin above this order, with the structure held.", "In the model this order is stable against every small turn, so no spiral, canting or other order lies lower.", "The magnons are from linear spin-wave theory without anisotropy. The highest magnons lie above this calculation's gap of about 0.10 eV, though the theory assumes that they lie far below the electrons' own excitations. So their bandwidth may be far too high.", "The remaining notes are on the crystal's structure and ground state.", "The crystal's relaxation began in space group P-3m1 with 15 atoms in the primitive cell, and didn't keep that symmetry."]}, "run_times": {"this_property": ["r²SCAN single point (30 atoms, 45 k-points, spin-polarised, light settings): 38 s on 16 vCPUs (AMD EPYC).", "r²SCAN single point with exchange couplings (30 atoms, 72 k-points, spin-polarised): 13 min on 16 vCPUs (AMD EPYC).", "UppASD, classical Heisenberg Monte Carlo temperature scan with the model's ground state and spin waves (4 spins and 236 couplings per cell, supercells of some thousands of spins): 21 s on 16 vCPUs (AMD EPYC).", "Together these used 3.7 vCPU-hours."]}}